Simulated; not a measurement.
{"formula": "La3CoTe", "space_group": "P6_3/m", "property": "orbital make-up of the electronic states", "method": {"name": "r²SCAN+rVV10, with Löwdin's projections of the states", "program": "our DFT code", "known_error": "In our tests on 61 crystals, our DFT code and VASP agreed within 0.05 eV on a centre and 1 point on a share nine times in ten, but another choice of orbitals often changes a share by 10 to 60% of itself, and typically moves a centre by 0.1 eV, or by 0.3 for an early metal's d and 0.7 for a metal's p."}, "notes": ["Our DFT code projects the states on free atoms' orbitals, made orthogonal by Löwdin's method, and our own script averages over energy, so counts and shares are approximate.", "A shell's centre is the mean energy of the middle 80% of its filled states, over all its element's atoms, and its marks are the means around their 10% and 90% points. Its count includes its share of the bonds, so a formally empty shell has one too.", "Energies are from the Fermi level, and states are counted down to −12 eV, or −17 for La 5d, Te 5s and Te 5p. A shell may have gaps between its marks, so its centre is a mean and needn't be a level. Weight in a distant band can pull a mark far out, and the centre too.", "Densities of states are of both spins, and are converged to about 5%, except beside narrow peaks and in dips. Those at the Fermi level are averaged over about 0.1 eV, so beside a steep edge they take in its tail.", "The rest of the states lies in shells that aren't named, such as most elements' outer s, or in no orbital, as between the atoms. Most metals' empty p shells aren't projected on, so their neighbours' counts and shares take in part of that weight.", "The d shell of La is wide enough to take in part of the neighbours' states, so its weight in the filled states and at the Fermi level can be too high.", "The f shell of La is empty in the free atom, so its count is mixed in from other states, and its weight in the filled states and at the Fermi level depends much on the projection.", "These states are calculated without spin–orbit coupling, which would split Te 5p.", "The remaining notes are on the crystal's structure and ground state.", "r²SCAN+rVV10 can give a metal moments that are too large, or that the real one lacks, and can choose the wrong order."], "caution": "The crystal's structure or ground state is in some doubt; see the notes after the results.", "values": {"filled_shells": {"La 5d": {"electrons_per_atom": 2.4, "centre_eV": -1.88, "lower_mark_eV": -4.8, "upper_mark_eV": -0.4}, "La 4f": {"electrons_per_atom": 0.2, "centre_eV": -1.48, "lower_mark_eV": -3.9, "upper_mark_eV": -0.2}, "Co 3d": {"electrons_per_atom": 7.8, "centre_eV": -2.14, "lower_mark_eV": -3.5, "upper_mark_eV": -1.0}, "Te 5s": {"electrons_per_atom": 1.6, "centre_eV": -12.27, "lower_mark_eV": -12.4, "upper_mark_eV": -12.0}, "Te 5p": {"electrons_per_atom": 4.2, "centre_eV": -4.2, "lower_mark_eV": -4.7, "upper_mark_eV": -3.1}}, "states_at_the_fermi_level_per_eV_per_atom": 0.63, "mean_states_per_eV_per_atom_in_ranges_from_the_fermi_level": {"−1.5 to 0 eV": 0.9, "−0.3 to 0 eV": 0.61, "0 to 0.3 eV": 1.08, "0 to 1.5 eV": 1.3}, "shares_at_the_fermi_level_percent": {"La 5d": 67, "Co 3d": 13, "La 4f": 7, "Te 5p": 2, "Te 5s": 1, "the rest": 11}, "states_at_the_fermi_level_per_eV_per_atom_of_its_element": {"La 5d": 0.7, "La 4f": 0.072, "Co 3d": 0.4, "Te 5s": 0.018, "Te 5p": 0.058}}, "structure": {"cell": {"a": 8.466, "c": 4.616}, "sites": [["La", "6h", 0.3549, 0.0745, 0.25], ["Co", "2a", 0, 0, 0.25], ["Te", "2c", "1/3", "2/3", 0.25]], "relaxed_in": "r²SCAN+rVV10", "starting_structure": "a calculated one from the Alexandria database"}, "ground_state": {"method": "r²SCAN+rVV10", "program": "our DFT code", "energy_above_hull_meV_per_atom": 50, "magnetic_order": "ferromagnetic"}, "notes_on_the_results": {"notes": ["Within 1.5 eV of the Fermi level the density of states, per eV and atom and averaged over about 0.1 eV, is highest (2.22) at the upper end of that range. Within 1.5 eV of the Fermi level it is lowest (0.60) at −0.40 eV.", "The remaining notes are on the crystal's structure and ground state.", "The crystal's relaxation moved far from the starting structure.", "The crystal's relaxation began in space group P2_1/m with 10 atoms in the primitive cell, and ended within 0.03 Å of the higher symmetry of space group P6_3/m.", "The crystal lies 50 meV per atom above another structure of this formula, one built by analogy with a form of La₃CoSb, in space group Pnma."]}, "run_times": {"this_property": ["Our DFT code, r²SCAN+rVV10 single point with density of states (10 atoms, 200 k-points, 1,134-point k-mesh for the density of states, spin-polarised): 19 min on 16 vCPUs (Intel Xeon)."]}}